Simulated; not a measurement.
{"material": "amorphous SiO₂/largely crystalline HfO₂ with an oxide layer of 75% Y and 25% Nb", "family": "dipole layers between amorphous silica and largely crystalline hafnia", "design": {"dopant": "Nb", "codopant": "Y", "share": 75}, "added_cations_1e14_per_cm2": {"Nb": 1.81, "Y": 5.44}, "method": "Learned potentials made this structure. NEP89 quenched the two films, and PET-MAD relaxed them, and then, with every mass set to 25 u, melted the middle of the stack at 5000 K, held it at 3200 K for 4.5 ps, cooled it to 1400 K in 9 ps and then to 100 K, and relaxed it. r²SCAN at 500 eV (PAW, Γ point, dipole correction) then relaxed it for up to 12 steps, towards 0.12 eV/Å. Atoms tagged 0 stayed where the potentials put them, and those tagged 2 moved as one body. The undoped stacks' and crystalline oxides' values were calculated beforehand in the DFT code, with the same PAW files. A threshold shift is the vacuum step of a blank, which is the same stack with a layer of HfO₂, less this stack's.", "check_against_measurements": "This method missed its check: for six elements, differences between mean shifts were 0.32 V off, where 0.25 was allowed and predicting no change gives 0.44. That supports a large change's direction, and not its size. The other quantities are unchecked. No measured shift was compared for Nb. Measured with Y alone, in other stacks: −0.14 V for 0.1 nm of its oxide, and −0.22 V for 0.7 nm (Zheng et al., IEEE Transactions on Electron Devices, 2022).", "limits": "There is no silicon channel, gate metal or fixed charge, and the layer was put at the interface by hand. The potentials have no explicit long-range electrostatics. PET-MAD's energies favour large dipoles more than r²SCAN's do, so it probably exaggerates differences between layers. The slab's free faces can set its gap. The melt's height is fixed by an assumed volume for each oxide, which the added thickness mostly repeats.", "note": "This is one small glass. Its step scatters from glass to glass by 0.6 to 1.2 V, depending on the layer, so only the mean of many is a prediction. A state's shares are as the DFT code divides it among the atoms, and another division would give other shares.", "zero_of_the_shifts": "The blank only adds HfO₂ to HfO₂, which should shift nothing, yet its vacuum step lies 0.26 ± 0.05 V from that of the stack with no layer, for an unknown cause. So the zero of these shifts is unsure by about that much, and those from the blank were mostly more negative than the measured ones.", "threshold_shift_of_all_cells_V": {"mean": -0.374, "standard_error": 0.071, "cells": 128, "mean_from_the_stack_with_no_layer": -0.109}, "r2SCAN": {"vacuum_step_hafnia_less_silica_eV": -0.523, "slab_gap_eV": 3.51, "highest_filled_state_shares": {"Si": 0.0, "O": 0.93, "Hf": 0.03, "Y": 0.03, "Nb": 0.0}, "lowest_empty_state_shares": {"Si": 0.0, "O": 0.35, "Hf": 0.01, "Y": 0.03, "Nb": 0.59}, "threshold_shift_V": -1.31, "largest_force_left_eV_per_angstrom": 0.108, "dopants": {"Nb": {"effective_coordination_number": 4.04, "oxygen_bond_angstrom": 1.892, "share_of_its_oxygens_on_Si": 0.12, "share_of_its_oxygens_on_Hf": 0.38}, "Y": {"effective_coordination_number": 4.91, "oxygen_bond_angstrom": 2.235, "share_of_its_oxygens_on_Si": 0.65, "share_of_its_oxygens_on_Hf": 0.31}}, "Si_O_Si_bridges": 41, "oxygens_on_one_Si": 14, "O_O_bonds": 0}, "structure_from_the_learned_potentials": {"cell_angstrom": [10.5, 10.5, 30.0], "elements": "Si O O O O Si O Si O O O O O O O O Si O O O O Si Si O Si Si Si Si O O O O O O O O O Si O O O Si Si O O O Si O Si Si Si Si O O Si O O O O O O O Si Si O O Si Si O Si O O Hf O O O Hf O O Hf O Hf Hf Hf O O O Hf Hf Hf O O O O O O O O O O O Hf O Hf Hf O O O Hf Hf O Hf O Hf O O O O O Hf Hf O O O O O Hf O O O O Hf Hf O Hf O O O O O O O Hf Hf O O Y O O O O O Nb Y Y Y Y Y O O O O O O Nb O", "tags": "1111100110011010000000000111011101111111110010011001101101101011000000012121111111212112121212121221222211211111112122222122211122122111222212221111111111111111111111", "positions_angstrom": [[2.621, 9.598, 11.253], [5.34, 6.129, 12.132], [8.226, 10.043, 14.406], [2.433, 7.988, 11.321], [4.012, 10.271, 10.729], [8.188, 0.898, 7.115], [1.486, 5.811, 5.467], [2.864, 1.294, 13.047], [0.692, 6.31, 20.655], [5.612, 6.841, 7.463], [10.018, 4.666, 8.726], [6.959, 4.136, 11.613], [2.693, 7.622, 14.479], [2.063, 1.444, 8.086], [8.803, 9.001, 10.629], [3.98, 1.221, 6.138], [5.26, 0.381, 6.709], [0.76, 6.857, 7.782], [5.217, 0.581, 8.309], [10.128, 4.132, 6.219], [8.543, 2.496, 7.442], [6.962, 6.324, 8.262], [1.515, 7.2, 6.376], [6.756, 0.891, 6.303], [4.861, 9.972, 9.417], [1.517, 6.623, 11.297], [0.17, 1.681, 11.675], [9.684, 9.783, 13.699], [9.312, 0.175, 6.141], [4.318, 1.836, 12.731], [7.103, 9.901, 16.97], [1.766, 5.718, 9.974], [3.102, 7.544, 6.589], [9.496, 8.318, 13.046], [6.102, 1.187, 18.676], [1.706, 1.993, 12.134], [6.293, 9.494, 10.045], [3.008, 2.904, 15.638], [1.566, 10.185, 10.195], [0.038, 1.573, 10.015], [6.439, 5.694, 9.646], [6.052, 2.808, 15.669], [1.259, 4.335, 6.18], [4.125, 8.691, 8.724], [10.439, 6.945, 11.141], [7.865, 5.227, 7.396], [2.407, 1.551, 6.456], [7.853, 6.713, 11.662], [7.788, 0.307, 15.782], [0.943, 5.465, 8.603], [9.067, 4.085, 7.475], [7.744, 9.157, 9.412], [2.577, 10.198, 12.772], [0.387, 9.993, 8.006], [9.104, 7.719, 11.591], [0.366, 9.691, 14.84], [1.448, 0.438, 5.76], [10.09, 0.397, 12.553], [3.451, 4.593, 18.906], [7.754, 7.709, 8.694], [9.833, 2.982, 12.158], [8.077, 10.421, 8.461], [6.63, 5.668, 11.27], [9.374, 3.174, 13.743], [0.643, 8.482, 5.823], [5.111, 9.277, 6.384], [0.287, 9.986, 6.382], [4.492, 8.036, 7.267], [2.027, 2.975, 5.722], [0.948, 0.635, 9.007], [1.867, 4.512, 7.683], [2.622, 1.571, 14.699], [8.402, 9.799, 22.995], [2.056, 2.737, 16.921], [4.521, 9.792, 24.481], [5.961, 6.342, 20.643], [10.055, 1.094, 20.403], [8.635, 1.126, 18.961], [0.962, 4.599, 18.806], [2.092, 6.299, 19.164], [8.492, 8.146, 19.014], [4.807, 7.98, 20.42], [0.568, 1.038, 24.092], [2.057, 9.773, 19.129], [7.287, 1.05, 22.712], [8.699, 6.282, 20.808], [5.844, 3.778, 14.388], [5.819, 1.045, 24.106], [7.49, 6.209, 19.015], [3.159, 6.283, 23.001], [0.657, 9.832, 20.586], [1.712, 9.785, 24.519], [1.919, 9.745, 16.966], [4.522, 6.287, 24.483], [2.871, 4.296, 14.862], [1.714, 6.283, 24.52], [6.356, 1.187, 15.417], [6.967, 6.299, 24.533], [1.717, 2.784, 24.519], [0.712, 2.811, 20.576], [4.572, 4.543, 22.518], [0.57, 8.036, 24.096], [4.568, 1.04, 22.52], [0.569, 4.536, 24.095], [2.123, 2.906, 19.081], [4.51, 2.572, 16.265], [4.525, 2.795, 24.474], [5.933, 9.704, 20.257], [7.382, 2.89, 19.151], [10.001, 8.044, 20.393], [5.951, 2.776, 20.63], [4.773, 1.055, 20.385], [7.9, 6.325, 17.103], [10.066, 4.565, 20.399], [9.814, 1.05, 22.508], [3.408, 2.714, 20.756], [9.819, 8.044, 22.512], [4.572, 8.035, 22.523], [9.772, 9.799, 24.466], [5.818, 4.545, 24.108], [8.405, 6.299, 23.001], [6.191, 4.565, 18.877], [7.29, 8.047, 22.715], [6.968, 2.796, 24.528], [6.964, 9.796, 24.525], [0.265, 6.915, 15.698], [4.842, 4.579, 20.386], [3.409, 9.828, 20.849], [2.041, 1.035, 22.704], [9.773, 6.293, 24.474], [8.653, 2.808, 20.863], [8.403, 2.8, 22.997], [3.158, 9.786, 23.002], [8.666, 9.87, 20.863], [7.544, 9.929, 19.048], [0.898, 8.021, 18.836], [9.816, 4.547, 22.512], [2.045, 8.034, 22.711], [7.289, 4.552, 22.717], [2.041, 4.535, 22.706], [3.505, 0.909, 18.755], [9.775, 2.795, 24.468], [5.82, 8.043, 24.11], [3.157, 2.787, 22.997], [1.871, 5.785, 12.645], [0.908, 1.09, 18.699], [6.363, 2.473, 12.635], [5.264, 6.291, 15.607], [8.071, 2.292, 13.913], [8.715, 4.466, 18.926], [4.482, 8.94, 16.245], [2.658, 6.783, 17.004], [4.544, 7.333, 17.018], [7.418, 5.342, 15.45], [4.874, 0.39, 17.057], [4.007, 5.912, 13.72], [0.783, 5.157, 14.493], [0.625, 1.079, 16.287], [3.392, 6.329, 20.818], [0.168, 2.92, 14.714], [5.811, 7.515, 18.422], [7.095, 3.439, 16.683], [9.13, 4.787, 14.053], [9.044, 1.078, 16.34], [1.566, 8.179, 15.776], [3.468, 8.14, 18.893]]}, "structure_after_r2SCAN": {"cell_angstrom": [10.5, 10.5, 30.0], "elements": "Si O O O O Si O Si O O O O O O O O Si O O O O Si Si O Si Si Si Si O O O O O O O O O Si O O O Si Si O O O Si O Si Si Si Si O O Si O O O O O O O Si Si O O Si Si O Si O O Hf O O O Hf O O Hf O Hf Hf Hf O O O Hf Hf Hf O O O O O O O O O O O Hf O Hf Hf O O O Hf Hf O Hf O Hf O O O O O Hf Hf O O O O O Hf O O O O Hf Hf O Hf O O O O O O O Hf Hf O O Y O O O O O Nb Y Y Y Y Y O O O O O O Nb O", "tags": "1111100110011010000000000111011101111111110010011001101101101011000000012121111111212112121212121221222211211111112122222122211122122111222212221111111111111111111111", "positions_angstrom": [[2.621, 9.669, 11.267], [5.392, 6.254, 12.088], [8.006, 10.303, 14.169], [2.489, 8.046, 11.334], [4.008, 10.314, 10.712], [8.188, 0.898, 7.115], [1.486, 5.811, 5.467], [2.801, 1.457, 12.957], [0.482, 6.781, 20.357], [5.612, 6.841, 7.463], [10.018, 4.666, 8.726], [6.998, 4.215, 11.58], [2.355, 7.803, 14.322], [2.063, 1.444, 8.086], [8.79, 9.091, 10.595], [3.98, 1.221, 6.138], [5.26, 0.381, 6.709], [0.76, 6.857, 7.782], [5.217, 0.581, 8.309], [10.128, 4.132, 6.219], [8.543, 2.496, 7.442], [6.962, 6.324, 8.262], [1.515, 7.2, 6.376], [6.756, 0.891, 6.303], [4.861, 9.972, 9.417], [1.495, 6.725, 11.251], [0.091, 1.839, 11.564], [9.504, 10.009, 13.563], [9.312, 0.175, 6.141], [4.246, 1.99, 12.611], [6.848, 10.241, 16.706], [1.753, 5.782, 9.957], [3.102, 7.544, 6.589], [9.392, 8.485, 13.014], [5.9, 1.612, 18.356], [1.632, 2.087, 12.023], [6.278, 9.47, 10.03], [2.896, 3.214, 15.459], [1.548, 10.206, 10.204], [0.012, 1.624, 9.917], [6.423, 5.708, 9.63], [5.91, 3.143, 15.516], [1.259, 4.335, 6.18], [4.125, 8.691, 8.724], [10.454, 7.14, 11.083], [7.865, 5.227, 7.396], [2.407, 1.551, 6.456], [7.888, 6.777, 11.597], [7.595, 0.608, 15.538], [0.943, 5.465, 8.603], [9.067, 4.085, 7.475], [7.73, 9.161, 9.396], [2.555, 10.336, 12.755], [0.387, 9.993, 8.006], [9.092, 7.83, 11.566], [0.168, 9.997, 14.708], [1.448, 0.438, 5.76], [9.929, 0.579, 12.397], [3.255, 5.042, 18.637], [7.754, 7.709, 8.694], [9.809, 3.188, 11.983], [8.077, 10.421, 8.461], [6.659, 5.735, 11.242], [9.347, 3.494, 13.546], [0.643, 8.482, 5.823], [5.111, 9.277, 6.384], [0.287, 9.986, 6.382], [4.492, 8.036, 7.267], [2.027, 2.975, 5.722], [0.948, 0.635, 9.007], [1.867, 4.512, 7.683], [2.554, 1.826, 14.585], [8.187, 10.286, 22.683], [1.883, 3.15, 16.693], [4.307, 10.279, 24.17], [5.774, 6.818, 20.339], [9.845, 1.561, 20.105], [8.429, 1.597, 18.664], [0.764, 5.058, 18.511], [1.898, 6.74, 18.89], [8.311, 8.614, 18.689], [4.622, 8.448, 20.124], [0.353, 1.525, 23.78], [1.878, 10.228, 18.873], [7.072, 1.537, 22.4], [8.493, 6.755, 20.488], [5.731, 4.066, 14.209], [5.604, 1.532, 23.794], [7.306, 6.68, 18.683], [2.944, 6.77, 22.689], [0.444, 10.285, 20.301], [1.498, 10.272, 24.208], [1.83, 10.171, 16.714], [4.307, 6.774, 24.171], [2.806, 4.586, 14.666], [1.499, 6.77, 24.208], [6.197, 1.539, 15.157], [6.752, 6.786, 24.222], [1.502, 3.271, 24.207], [0.503, 3.278, 20.286], [4.357, 5.03, 22.206], [0.355, 8.523, 23.785], [4.353, 1.527, 22.208], [0.354, 5.023, 23.784], [1.926, 3.362, 18.822], [4.38, 2.914, 16.121], [4.31, 3.282, 24.163], [5.73, 10.177, 19.974], [7.176, 3.358, 18.8], [9.802, 8.509, 20.082], [5.746, 3.247, 20.292], [4.581, 1.528, 20.078], [7.661, 6.747, 16.749], [9.848, 5.031, 20.093], [9.6, 1.537, 22.196], [3.208, 3.174, 20.464], [9.604, 8.531, 22.201], [4.357, 8.522, 22.211], [9.557, 10.286, 24.154], [5.604, 5.032, 23.796], [8.19, 6.786, 22.689], [5.988, 5.055, 18.56], [7.075, 8.534, 22.404], [6.753, 3.284, 24.216], [6.75, 10.284, 24.213], [0.044, 7.269, 15.681], [4.663, 5.055, 20.087], [3.204, 10.304, 20.554], [1.826, 1.522, 22.392], [9.558, 6.781, 24.162], [8.447, 3.302, 20.543], [8.188, 3.287, 22.685], [2.943, 10.273, 22.691], [8.453, 10.344, 20.551], [7.34, 10.402, 18.765], [0.723, 8.48, 18.523], [9.602, 5.034, 22.2], [1.83, 8.521, 22.399], [7.074, 5.039, 22.405], [1.826, 5.022, 22.394], [3.308, 1.356, 18.467], [9.56, 3.282, 24.156], [5.606, 8.53, 23.798], [2.942, 3.274, 22.686], [1.771, 5.873, 12.583], [0.709, 1.528, 18.432], [6.312, 2.582, 12.588], [5.091, 6.608, 15.361], [8.059, 2.61, 13.806], [8.521, 4.939, 18.599], [4.299, 9.253, 15.849], [2.511, 7.133, 16.804], [4.384, 7.706, 16.736], [7.276, 5.697, 15.125], [4.624, 0.684, 16.789], [3.874, 6.18, 13.523], [0.708, 5.503, 14.523], [0.459, 1.442, 16.084], [3.199, 6.822, 20.513], [0.114, 3.235, 14.55], [5.635, 7.989, 18.124], [6.973, 3.77, 16.508], [9.113, 5.108, 13.855], [8.878, 1.31, 16.113], [1.347, 8.526, 15.64], [3.32, 8.645, 18.572]]}, "run_times": ["melt and quench of 2 cells with the learned potential PET-MAD, 64 runs (166 atoms): 2,129 to 5,341 s each on 4 vCPUs (AMD EPYC, Intel Xeon).", "r²SCAN relaxation, 128 runs (166 atoms): 112 to 781 s each on 16 vCPUs (AMD EPYC, Intel Xeon).", "HSE06 single point, 4 runs (166 atoms): 390 to 720 s each on 16 vCPUs (AMD EPYC, Intel Xeon)."]}